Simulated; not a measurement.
{"step": "AlH2(iPr-amd)* → AlH2* + iPr-amd*", "abbreviations": {"iPr-amd": "N,N'-diisopropylacetamidinate, C8H17N2"}, "face": "CoAl(110)", "about": "Part of a network of reactions for the thermal atomic layer deposition of CoAl on itself. The slab was cut from the crystal at rev-vdW-DF2's lattice (a = 2.839 Å), and is 6.2 Å thick, with its lowest 50% of atoms held and Al and Co outermost. It's the face that NiAl and RhAl have lowest in rev-vdW-DF2, and its surface energy is 5% above that of CoAl's own lowest, (210), at the middle of the film's range of chemical potentials. In rev-vdW-DF2's tests of this slab with Cl, CO and an adatom, a finer k-mesh than the energies' moved an energy of adsorption by up to 0.02 eV (0.8%), a wider cell (where the site was the same) by 0.006 eV (0.3%), and more held layers by 0.04 eV (1.9%), where the percentages are of those energies' mean size. The clean slab has no moment in rev-vdW-DF2, but r²SCAN+rVV10 has a magnetic state that is 41 meV an atom lower, which isn't used.", "method": "Plane-wave PAW DFT in our DFT code. rev-vdW-DF2 made the structures and vibrations, from starts that learned potentials proposed, and r²SCAN+rVV10, optB88-vdW and RPBE are single points on those structures. optB88-vdW is close kin to rev-vdW-DF2, so their agreement shows little, and RPBE has no dispersion, so it binds large fragments too weakly. A star marks what is adsorbed. Each fragment is alone in its cell on a clean face, where a film that grows is crowded and rough. Energies are electronic, with no zero-point energy unless they say so. The slab is Al56Co56, with its lowest 56 atoms held, in a cell of 1.60 nm² by 25 Å, with a dipole correction. Its k-mesh is 2×2 shifted for structures and 2×2 shifted for energies, which are extrapolated from a Gaussian smearing of 0.2 eV. Each energy had a search for lower electronic states. rev-vdW-DF2's also tested for a magnet, and the other methods have spin only where it found one. Wavenumbers are with the slab held still, so by the reduced mass the stretch of a bond to one of its atoms is too low, by up to about half where that atom is much the lighter. Reactants and products are each at their lowest found, and apart, from runs that aren't among those timed here. Free molecules and solids were relaxed in rev-vdW-DF2 too, in cells and meshes of their own, and each method has one cutoff for them and the slab. Atoms count as bonded within 1.22 times the sum of their covalent radii plus 0.1 Å, and hollows of different stacking aren't told apart.", "search": "The learned potential PET-MAD began 64 scans, and refined the lowest. Another learned potential climbed from 32 copies of the lowest tops. DFT tried 4 of the lowest paths, and a lower one may exist. Moves between sites and conformers are taken to be faster than the step. One calculator jumped between all these structures, which is the likely cause of any warning on its trajectory's energy.", "known_errors": ["Against 15 barriers of small molecules on Ru, Rh, Ir and NiAl, derived from measurements (three are those of functionals that match molecular beams, one of them RPBE), the mean absolute error was 0.41 eV (46% of the mean size) in rev-vdW-DF2, 0.50 (55%) in r²SCAN+rVV10, 0.35 (39%) in optB88-vdW and 0.16 (18%) in RPBE. On average rev-vdW-DF2 put the 7 from the gas 0.56 eV (77%) too low, the 5 splittings on the surface 0.29 eV (31%) too low and the 3 recombinations 0.28 eV (22%) too high. In rev-vdW-DF2, 29 differences between them of over 0.2 eV (0.87 on average) were 58% off, and 86% had the right sign. So rev-vdW-DF2 missed our pass mark (0.2 eV and 25%, with differences under 50% off and 85% right in sign). RPBE met it. Trends between faces are barely tested. No measured case had a halogen, a precursor or a large ligand, or was on Mo or a silicide.", "In all 26 whole reactions that were checked against tabulated enthalpies (of metal halides, carbonyls and RuO₄), all four methods put the way from the gaseous precursor to the film too far uphill, by a mean 1.6 to 1.9 eV a molecule (47% to 57% of the mean size). Their spread doesn't show this error, and how it's shared among the steps is unknown.", "A random 162 steps were searched again on PET-MAD alone, about three times as hard and from another seed. In rev-vdW-DF2 its top was over 0.1 eV lower (about 14% of a typical barrier) in 24, and that much higher in 11. Only 10 of the lower ones were converged saddles that lead to the products, and those were at most 0.5 eV lower.", "As a test of the program alone, VASP made r²SCAN+rVV10 single points on the same structures for 1099 steps of smaller fragments without spin. Its barriers differed from our DFT code's by a mean 0.004 eV (0.6% of their mean size), and by at most 0.03."], "outcome": "On the lowest proposed path DFT couldn't converge this step's saddle, so the barrier is only an estimate, which may be too high or too low. The top is no stationary point: DFT relaxed it with its reacting coordinates held where PET-MAD's path was highest, and with springs on any other bond within the adsorbate that was about to part. Its distances from the slab were held too, as a first relaxation slid away from that point or was otherwise unsound. ", "reaction_energy_eV": {"rev-vdW-DF2": 1.14, "r²SCAN+rVV10": 1.18, "optB88-vdW": 1.23, "RPBE": 2.19, "range": "1.05 eV, 73% of their mean size (0.09 eV without RPBE)", "signs": "agree"}, "in_rev-vdW-DF2": {"apart": {"AlH2(iPr-amd)*": "Al to 2 Al and 2 Co; H to 1 Co (×2)", "AlH2*": "Al to 2 Al and 2 Co; H to 1 Co", "iPr-amd*": "C to 1 Co; N to 1 Al and 1 Co (×2)"}, "at_the_top": {"bonds_to_the_slab_Å": {"Al1–Co(s)": [2.21, 2.26], "Al1–Al(s)": [2.65, 2.87], "H29–Co(s)": [1.57], "H30–Co(s)": [1.51]}, "own_bonds_Å": {"C2–C6": 1.53, "C6–N7": 1.33, "N7–C8": 1.46, "C8–C10": 1.52, "C8–C14": 1.53, "C6–N18": 1.34, "N18–C19": 1.44, "C19–C21": 1.53, "C19–C25": 1.54, "Al1–H29": 1.89, "Al1–H30": 1.9}, "bader_charge_e": 0.19, "bader_charges_e": {"Al1": 1.5, "C2": 0.01, "C6": 1.03, "N7": -1.13, "C8": 0.38, "C10": 0.01, "C14": 0.01, "N18": -1.2, "C19": 0.4, "C21": 0.02, "C25": 0.01}, "work_function_eV": {"clean": 5.01, "with_it": 4.21}, "d_band_centre_of_the_bonded_atoms_when_clean_eV": -0.72, "largest_move_of_a_slab_atom_Å": 0.21, "wavenumbers_cm-1": "86i 27i 41 49 62 69 77 93 102 119 133 140 165 193 209 218 248 259 263 269 282 298 341 352 399 409 445 450 518 548 595 620 739 755 791 856 873 898 910 912 921 992 995 1015 1071 1094 1106 1124 1142 1155 1253 1272 1288 1295 1298 1315 1333 1341 1354 1356 1371 1383 1400 1405 1419 1421 1427 1437 1441 1444 1456 1586 1833 2669 2698 2839 2848 2906 2913 2954 2959 2961 2976 2983 3005 3010 3012 3016 3023 3065"}}, "notes": ["Whatever has over nine atoms other than H is in a wider cell than the rest. Each energy is taken against its own cell's clean slab.", "Past the top further bonds part, to give AlH* + iPr-amd* + H*, so the path doesn't end at the equation's products, and any backward rate follows only from detailed balance.", "No barrier was sought between the gas and its adsorbed state."], "run_times": ["a search for a fragment's poses with the learned potential PET-MAD (142 atoms): 1,303 s on 16 vCPUs (AMD EPYC).", "a search for a step's saddles with the learned potential PET-MAD (142 atoms): 5,650 s on 16 vCPUs (Intel Xeon).", "rev-vdW-DF2 search for a saddle and its ends in our DFT code, with the learned potential PET-MAD choosing the steps (142 atoms): 8,048 s on 16 vCPUs (AMD EPYC).", "rev-vdW-DF2 relaxation of a slab in our DFT code (112 atoms): 90 s on 16 vCPUs (AMD EPYC).", "rev-vdW-DF2 single point on a slab in our DFT code, with a search for lower electronic states, 3 runs (112 to 142 atoms): 39 to 1,613 s each on 16 vCPUs (AMD EPYC).", "r²SCAN+rVV10 single point on a slab in our DFT code, with a search for lower electronic states, 2 runs (112 to 142 atoms): 180 to 229 s each on 16 vCPUs (AMD EPYC).", "optB88-vdW single point on a slab in our DFT code, with a search for lower electronic states, 2 runs (112 to 142 atoms): 59 to 86 s each on 16 vCPUs (AMD EPYC).", "RPBE single point on a slab in our DFT code, with a search for lower electronic states, 2 runs (112 to 142 atoms): 37 to 70 s each on 16 vCPUs (AMD EPYC, Intel Xeon).", "searches for saddles and their ends with a learned potential, and not DFT (142 atoms): 50 s on one shared H100.", "rev-vdW-DF2 relaxation of a held top in our DFT code, with the learned potential PET-MAD choosing the steps (142 atoms): 153 s on 16 vCPUs (AMD EPYC).", "rev-vdW-DF2 force constants of an adsorbate by finite differences in our DFT code, 5 runs (142 atoms): 1,378 to 3,307 s each on 16 vCPUs (Intel Xeon)."]}